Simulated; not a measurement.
{"formula": "KNbB2O6", "space_group": "Pmn2_1", "property": "electric field gradients and quadrupole couplings", "method": {"name": "r²SCAN", "program": "dft", "known_error": "In our tests on 74 crystals, 83 quadrupole couplings of various elements lay typically 10% from the measured ones, and within 25% four times in five, though small ones can be far off."}, "notes": ["The gradients are for atoms at rest. Vzz is the tensor's principal value of largest size. A coupling is the size of eQVzz/h, for the isotope's tabulated quadrupole moment Q (Stone, IAEA, INDC(NDS)-0833, 2021). A site's number counts its element's sites in the structure's order.", "The remaining notes are on the crystal's structure and ground state.", "In a wide-gap oxide of Ti, V, Nb, Ta, Mo or W, the gap in r²SCAN is typically 0 to 15% below the measured edge of absorption, by our tests."], "caution": "Some of these results are doubtful; see the notes after them.", "values": {"sites": {"K": {"Vzz_1e21_V_per_m2": 1.31, "asymmetry": 0.05, "isotope": "39K", "quadrupole_coupling_size_MHz": 1.91, "highest_NQR_line_MHz": 0.953}, "Nb": {"Vzz_1e21_V_per_m2": -1.69, "asymmetry": 0.81, "isotope": "93Nb", "quadrupole_coupling_size_MHz": 13.1, "highest_NQR_line_MHz": 2.06}, "B": {"Vzz_1e21_V_per_m2": 2.63, "asymmetry": 0.25, "Vzz_axis": "at 88° to its shortest bond (to O)", "isotope": "11B", "quadrupole_coupling_size_MHz": 2.58, "highest_NQR_line_MHz": 1.3}, "O1": {"Vzz_1e21_V_per_m2": 7.93, "asymmetry": 0.71, "isotope": "17O", "quadrupole_coupling_size_MHz": 4.91, "highest_NQR_line_MHz": 1.36}, "O2": {"Vzz_1e21_V_per_m2": -0.84, "asymmetry": 0.14, "isotope": "17O", "quadrupole_coupling_size_MHz": 0.523, "highest_NQR_line_MHz": 0.156}, "O3": {"Vzz_1e21_V_per_m2": 5.51, "asymmetry": 0.8, "isotope": "17O", "quadrupole_coupling_size_MHz": 3.41, "highest_NQR_line_MHz": 0.933}, "O4": {"Vzz_1e21_V_per_m2": 6.05, "asymmetry": 0.77, "isotope": "17O", "quadrupole_coupling_size_MHz": 3.75, "highest_NQR_line_MHz": 1.03}}}, "structure": {"cell": {"a": 7.423, "b": 3.975, "c": 9.182}, "sites": [["K", "2a", 0, 0.0192, 0], ["Nb", "2a", 0, 0.2876, 0.3931], ["B", "4b", 0.1659, 0.5168, 0.6822], ["O", "2a", 0, 0.5461, 0.7538], ["O", "2a", 0, 0.8369, 0.3935], ["O", "4b", 0.1828, 0.3559, 0.5531], ["O", "4b", 0.1913, 0.3342, 0.2474]], "relaxed_in": "r²SCAN", "starting_structure": "a calculated one from the Materials Project"}, "ground_state": {"method": "r²SCAN", "program": "dft", "energy_above_hull_meV_per_atom": 10, "magnetic_order": "none"}, "notes_on_the_results": {"notes": ["By Löwdin's projections, B's p orbital along the axis of Vzz holds 0.51 electrons, and the two across it 0.62 each on average. These counts move charge from anions to cations, so they compare only between sites with like neighbours, and to about 0.03 electron. In our tests an imbalance of under 0.2 electron followed the gradient poorly.", "Where the asymmetry is near 1, Vzz's sign and axis say little.", "The remaining notes are on the crystal's structure and ground state.", "The crystal's relaxation moved far from the starting structure."]}, "run_times": {"this_property": ["r²SCAN single point with electric field gradients (20 atoms, 144 k-points): 35 s on 4 vCPUs (Intel Xeon).", "r²SCAN single point (20 atoms, 144 k-points): 51 s on 4 vCPUs (Intel Xeon).", "Together these used 5.7 vCPU-minutes."]}}